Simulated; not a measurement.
{"formula": "CdSiP2", "space_group": "I-42d", "property": "relaxed structure and ground state", "method": {"name": "MS2", "program": "VASP 6.6.1", "in_general": "The crystal is relaxed with density functional theory in VASP, a plane-wave PAW code, using MS2, a meta-GGA functional, with spin. DFT starts from a learned potential's guess (PET-MAD or PET-OMat) where that lies near the starting structure, and from the starting structure too where the guess goes far. A few collinear magnetic orders are tried wherever a moment survives, and the relaxation keeps the starting symmetry unless such an order lowers it. All this is at 0 K, for perfectly ordered crystals, without zero-point energy, spin–orbit coupling, a Hubbard U or long-range dispersion forces. VASP gives the energies, forces and stresses, and our own optimiser moves the atoms and the cell, with the stress corrected for the finite cutoff. In our tests, runs on one structure settled in states up to 0.17 eV per atom apart, and volumes were up to 8% too small."}, "structure": {"cell": {"a": 5.676, "c": 10.448}, "sites": [["Cd", "4a", 0, 0, 0], ["Si", "4b", 0, 0, 0.5], ["P", "8d", 0.2967, 0.25, 0.125]], "relaxed_in": "MS2", "starting_structure": "a calculated one from the Open Quantum Materials Database", "before_relaxation": {"space_group": "I-42d", "cell": {"a": 5.714, "c": 10.494}, "sites": [["Cd", "4a", 0, 0, 0], ["Si", "4b", 0, 0, 0.5], ["P", "8d", 0.296, 0.25, 0.125]]}}, "values": {"volume_Å3_per_atom": 21.04, "density_g_per_cm3": 3.99, "formation_energy_eV_per_atom": -0.205, "band_gap_eV": 1.64, "least_direct_gap_eV": 1.64, "magnetic_order": "none"}, "notes_on_the_results": {"notes": ["Relaxed CdSiP₂: space group I-42d, 8 atoms in the primitive cell, 21.04 Å³ per atom, 3.99 g/cm³", "Neighbours: Cd has 4 P at 2.56 Å [CdP₄ tetrahedron, angles 105 to 119°]. Si has 4 P at 2.25 Å [SiP₄ tetrahedron]. P has 2 Si at 2.25 Å (118° apart) and 2 Cd at 2.56 Å. The shortest Cd–Cd distance is 3.86 Å, Cd–Si 3.86 Å and Si–Si 3.86 Å.", "Formation energy: −0.205 eV per atom, from hcp Cd (space group P6_3/mmc), Si (space group Fd-3m) and black P (space group Cmce; measured enthalpies usually start from red P or else from white P, which lies higher).", "Magnetism: no moments survive from a start with parallel spins.", "Band gap (MS2): 1.64 eV, direct, at Γ."]}, "run_times": {"this_calculation": ["VASP, MS2 single point, 2 runs (8 atoms): 68 s (32 k-points, spin-polarised, light settings) and 90 s (147 k-points) on 4 vCPUs (Intel Xeon).", "The learned potential PET-OMat, finite-difference Hessian to precondition DFT's relaxation (8 atoms): 7 s on 4 vCPUs (AMD EPYC).", "VASP, MS2 relaxation (8 atoms, 32 k-points, 3 steps): 2.9 min on 4 vCPUs (AMD EPYC).", "VASP, MS2 single point with band energies (8 atoms, 75 k-points, bands at 53 k-points): 4.3 min on 4 vCPUs (AMD EPYC).", "Together these used 40 vCPU-minutes."]}}